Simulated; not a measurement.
{"formula": "Mg3MnO2(BO3)2", "space_group": "C2/m", "property": "orbital make-up of the electronic states", "method": {"name": "r²SCAN+U (U = 1.7 eV on Mn), with Löwdin's projections of the states", "program": "our DFT code", "known_error": "In our tests on eleven compounds of Cr to Ni, VASP's U, which acts on other orbitals than our DFT code's, gave the d states 1 to 9 points more of the valence edge, in one made the lowest empty state another band's, and moved the d states' centre up by up to 0.4 eV and the anion's p down by up to 0.6 in the five where those were compared, while another choice of orbitals often changes a share by 10 to 60% of itself."}, "notes": ["Our DFT code projects the states on free atoms' orbitals, made orthogonal by Löwdin's method, and our own script averages over energy, so counts and shares are approximate.", "A shell's centre is the mean energy of the middle 80% of its filled states, over all its element's atoms, and its marks are the means around their 10% and 90% points. Its count includes its share of the bonds, so a formally empty shell has one too.", "What a shell has below the lowest energy that is counted, as in the 2s bands of N, O and F, is left out, so its count can be short.", "Energies are from the valence-band top, and states are counted down to −12 eV. A shell may have gaps between its marks, so its centre is a mean and needn't be a level. Weight in a distant band can pull a mark far out, and the centre too.", "The U lowers the filled states of the shell that it acts on and raises the empty ones, so these figures depend on its size.", "The shares of the highest filled and the lowest empty state are means over any states that are degenerate with them. Those within 0.3 eV can differ, since a flatter band nearby can outweigh that state.", "The rest of the states lies in shells that aren't named, such as most elements' outer s, or in no orbital, as between the atoms. Most metals' empty p shells aren't projected on, so their neighbours' counts and shares take in part of that weight.", "The remaining notes are on the crystal's structure and ground state.", "In our tests on oxides, the gap in r²SCAN with a U missed measured ones by 0.5 eV on average, and was about as often too wide as too narrow.", "r²SCAN+U can choose the wrong magnetic order, or give one to a crystal that really has none."], "caution": "The crystal's structure or ground state is in some doubt; see the notes after the results.", "structure": {"cell": {"a": 16.804, "b": 3.001, "c": 5.189, "beta": 90.85}, "sites": [["Mg", "2a", 0, 0, 0], ["Mg", "4i", 0.1839, 0, 0.3351], ["Mn", "2d", 0, 0.5, 0.5], ["B", "4i", 0.352, 0, 0.1626], ["O", "4i", 0.0567, 0, 0.3537], ["O", "4i", 0.3088, 0, 0.3815], ["O", "4i", 0.3244, 0, 0.92], ["O", "4i", 0.4376, 0, 0.1851]], "relaxed_in": "r²SCAN+U (U = 1.7 eV on Mn)", "starting_structure": "a guess, made by putting other elements into another crystal's structure, and relaxing or resizing it with learned potentials"}, "values": {"filled_shells": {"Mn 3d": {"electrons_per_atom": 4.8, "centre_eV": -4.37, "lower_mark_eV": -6.5, "upper_mark_eV": -2.0}, "B 2p": {"electrons_per_atom": 1.0, "centre_eV": -4.82, "lower_mark_eV": -6.5, "upper_mark_eV": -2.8}, "O 2p": {"electrons_per_atom": 5.1, "centre_eV": -3.22, "lower_mark_eV": -6.3, "upper_mark_eV": -0.9}}, "shares_within_0.3_eV_of_the_valence_band_top_percent": {"O 2p": 96, "Mn 3d": 1, "B 2p": 1, "the rest": 2}, "shares_within_0.3_eV_of_the_conduction_band_bottom_percent": {"Mn 3d": 47, "O 2p": 47, "the rest": 6}, "shares_of_the_highest_filled_state_percent": {"O 2p": 99, "the rest": 1}, "shares_of_the_lowest_empty_state_percent": {"Mn 3d": 48, "O 2p": 45, "the rest": 7}, "other_spins_edge_below_the_valence_band_top_eV": 0.12, "other_spins_edge_above_the_conduction_band_bottom_eV": 0.75, "top_and_bottom_have_opposite_spins": false}, "ground_state": {"method": "r²SCAN+U", "program": "our DFT code", "energy_above_hull_meV_per_atom": 0, "magnetic_order": "ferromagnetic", "kind_of_order_is_decided_in_this_method": false}, "notes_on_the_results": {"notes": ["The remaining notes are on the crystal's structure and ground state.", "The magnetic order is undecided, since the lowest states are too close to rank with confidence.", "The gap depends on the order: in r²SCAN+U and on the same k-points, another state, with opposed spins and no net moment, has a gap that is 0.05 eV wider."]}, "run_times": {"this_property": ["Our DFT code, r²SCAN+U single point with density of states (14 atoms, 405 k-points, 3,971-point k-mesh for the density of states, spin-polarised): 1.8 min on 16 vCPUs (AMD EPYC)."]}}